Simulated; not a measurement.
{"formula": "Ba2BiFeS5", "space_group": "Pnma", "property": "electric field gradients and quadrupole couplings", "method": {"name": "r²SCAN+rVV10", "program": "dft", "known_error": "In our tests on 74 crystals, none a known magnet or with a U, 83 quadrupole couplings lay typically 10% from the measured ones, but small ones can be far off, and in four salts with nearly degenerate d orbitals Fe's Mössbauer splittings were mostly 1.6 to 3 times too large."}, "notes": ["The gradients are for atoms at rest. Vzz is the tensor's principal value of largest size. A coupling is the size of eQVzz/h, for the isotope's tabulated quadrupole moment Q (Stone, IAEA, INDC(NDS)-0833, 2021, and for Bi arXiv:2503.19488). A site's number counts its element's sites in the structure's order. The gradients are calculated with harder PAW data than usual, which can change the gradients at elements other than Bi by about a tenth.", "Spin–orbit coupling is left out, which can move the gradients at and beside Bi. In our tests it moved some heavy elements' by next to nothing, and Bi's in Bi₂Se₃ by over half.", "The gradients are those of the magnetic state, whose order, uneven filling of the orbitals or slight distortion can give a site a gradient or an asymmetry that the structure's symmetry forbids. Where it makes a site's atoms differ, the largest is given. An NQR line leaves out the hyperfine field of that order, which would split it.", "The remaining notes are on the crystal's structure and ground state.", "Without a U, the gap in r²SCAN+rVV10 of a compound with moments on an open d shell can be several times too narrow.", "r²SCAN+rVV10 can choose the wrong magnetic order, or give one to a crystal that really has none."], "caution": "Some of these results are doubtful; see the notes after them.", "values": {"sites": {"Ba": {"Vzz_1e21_V_per_m2": -2.27, "asymmetry": 0.79, "isotope": "137Ba", "quadrupole_coupling_size_MHz": 12.9, "highest_NQR_line_MHz": 7.11}, "Bi": {"Vzz_1e21_V_per_m2": -42.5, "asymmetry": 0.2, "Vzz_axis": "at 14° to its shortest bond (to S)", "isotope": "209Bi", "quadrupole_coupling_size_MHz": 433, "highest_NQR_line_MHz": 72.0}, "Fe": {"Vzz_1e21_V_per_m2": -3.35, "asymmetry": 0.82}, "S1": {"Vzz_1e21_V_per_m2": 1.56, "asymmetry": 0.44, "isotope": "33S", "quadrupole_coupling_size_MHz": 2.62, "highest_NQR_line_MHz": 1.35}, "S2": {"Vzz_1e21_V_per_m2": 3.13, "asymmetry": 0.11, "isotope": "33S", "quadrupole_coupling_size_MHz": 5.25, "highest_NQR_line_MHz": 2.63}, "S3": {"Vzz_1e21_V_per_m2": 10.8, "asymmetry": 0.04, "isotope": "33S", "quadrupole_coupling_size_MHz": 18.1, "highest_NQR_line_MHz": 9.06}, "S4": {"Vzz_1e21_V_per_m2": -7.33, "asymmetry": 0.77, "isotope": "33S", "quadrupole_coupling_size_MHz": 12.3, "highest_NQR_line_MHz": 6.73}}}, "structure": {"cell": {"a": 12.099, "b": 8.896, "c": 8.831}, "sites": [["Ba", "8d", 0.1773, 0.0098, 0.1138], ["Bi", "4c", 0.4855, 0.25, 0.9625], ["Fe", "4c", 0.4048, 0.25, 0.3265], ["S", "4c", 0.0043, 0.25, 0.9651], ["S", "4c", 0.2243, 0.25, 0.3819], ["S", "4c", 0.2857, 0.25, 0.8695], ["S", "8d", 0.0549, 0.5466, 0.6809]], "relaxed_in": "r²SCAN+rVV10", "starting_structure": "a measured one from the Crystallography Open Database"}, "ground_state": {"method": "r²SCAN+rVV10", "program": "dft", "energy_above_hull_meV_per_atom": 0, "magnetic_order": "antiferromagnetic"}, "notes_on_the_results": {"notes": ["By Löwdin's projections, Bi's p orbital along the axis of Vzz holds 0.79 electrons, and the two across it 0.69 each on average. These counts move charge from anions to cations, so they compare only between sites with like neighbours, and to about 0.03 electron. In our tests an imbalance of under 0.2 electron followed the gradient poorly.", "Where the asymmetry is near 1, Vzz's sign and axis say little."]}, "run_times": {"this_property": ["r²SCAN+rVV10 single point with electric field gradients (72 atoms, 24 k-points, spin-polarised, 800 eV cutoff): 6.8 min on 32 vCPUs (AMD EPYC).", "r²SCAN+rVV10 single point (72 atoms, 24 k-points, spin-polarised): 6.6 min on 16 vCPUs (AMD EPYC).", "Together these used 5.4 vCPU-hours."]}}